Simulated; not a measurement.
{"property": "XPS core-level shifts at a defect", "host": "α-Al₂O₃", "formula": "Al2O3", "space_group": "R-3c", "defect": "Hf on a site of Al next to an interstitial H", "symbol": "Hf_Al–H_i(-2)", "charge": -2, "series": ["Core-level shifts of Hf in α-Al₂O₃", "Core-level shifts of the host's atoms around a guest on a site of Al next to an interstitial H in α-Al₂O₃"], "method": "Every value is calculated by DFT, and not measured, in the plane-wave PAW program VASP 6.6.1. The cell has 190 sites, on a lattice from r²SCAN in our DFT code, with one mean-value k-point, a cutoff of 410 eV and the PAW files Al_GW, H, Hf_sv_GW and O. The start is the lowest state of this charge in an earlier search of many sites, shapes and spins, in r²SCAN and HSE06. Its relaxation is in the meta-GGA r²SCAN, as a closed shell. That state's bonds, charges and core levels are used to choose at most three atoms, within 5.5 Å of the defect. On that structure, r²SCAN, the screened hybrid HSE06 and the GGA PBEsol give each one's binding energy as the difference of two total energies (ΔSCF), without and with a whole core hole. Its electron leaves the cell, the valence electrons relax, and the atoms and the other core electrons are held. The hole has no spin, and there is no spin–orbit coupling. Such an energy holds a constant of the PAW file, so only its shift is given, from a reference in the same supercell. Our own code aligns each cell with the perfect one by its far atoms' core levels, and takes out the potential of a charged defect's images, as Kumagai and Oba's point charges (Phys. Rev. B 89, 195205) in the crystal's calculated static permittivity. Bader charges are from critic2, with the smooth valence density summed in the whole density's basins, so they can differ from all-electron ones. The warm-ups start from neutral atoms' density, which in a charged cell draws a harmless warning from VASP's mixer (BRMIX).", "definitions": "A positive shift is to a higher binding energy. It's that between two peaks of one sample, with one Fermi level, in the limit of few defects. A defect that moves the Fermi level also moves all the peaks together, which isn't counted. A charged defect's own potential is counted, with no screening by free carriers or by a nearby defect of the other sign. The initial-state part is from the Kohn–Sham core level in the ground state, and the screening part is the rest, which is negative where the electrons screen the hole better than at the reference. The final state is the one that an SCF with a closed shell reached, and there are no satellites, widths or intensities. Few atoms lie beside a dilute defect, so a shift doesn't show that its peak could be seen. A small v is a vacancy.", "lab_check": "This method missed its lab check, whose mark was a mean miss of 25%. On 36 shifts of a host's atom with one or two known bonds changed, r²SCAN's mean miss was 0.63 eV, or 56% of the measured shifts' mean size (59% in HSE06 and 52% in PBEsol). Of the 34 that were measured at 0.3 eV or more, it gave 33 the right sign and 1 almost no shift, but it gave the smaller shift of Si–H in silicon the wrong sign. All are lines of O, C, Si, Ge or As, so no metal's line was checked, and none was measured at a lone defect in a bulk crystal. They are of the same bond at a surface, at an interface or in a film, where its strain, screening and charge differ. Our shift was too large in 13 of the 14 where our defect was charged (mostly O–H), and too small in 15 of the 22 where it was neutral. On 6 shifts between two forms of a guest, mostly in heavily doped or implanted samples, r²SCAN's mean miss was 2.55 eV (89%), with every sign right. Most of that miss is from two shifts in SiO₂ between forms of opposite charge, which it made about 2.5 times too large.", "known_error": "In our tests in r²SCAN, a cell about twice as large moved 35 shifts at 16 charged defects by a mean 0.02 eV (1.5% of their mean size) and at most 0.08, and 12 shifts at 6 neutral ones by a mean 0.04 eV (6%) and at most 0.15, at a deep defect in silicon. A cutoff of 600 eV with harder PAW files for the light elements moved 20 shifts by a mean 0.01 eV (0.7%). Like atoms' core levels in the perfect cells differ by up to 0.04 eV, and mostly by under 0.01, so a shift of under 0.1 eV means little. Searching 61 defects again, with three times the random moves, found a lower state at 7 of their 183 stable charges (4%).", "notes": ["Any electrons in the empty site are counted in its neighbours' Bader charges, and can be shared out unevenly among like atoms, so only their sum is reliable.", "H has no core level.", "In our tests on a few gas molecules, this PAW file for Hf, with its frozen core, made Hf 4f shifts from the HfO₂ molecule's line about 0.3 eV (19%) larger than all-electron ΔSCF's in PySCF.", "In our tests on a few gas molecules, the frozen core of this PAW file for Al put two Al 2p shifts a mean 0.15 eV (12%) off all-electron ΔSCF's in PySCF."], "lines": [{"line": "Hf 4f", "atom": "Hf2", "which": "the defect's own Hf", "neighbours_in_r²SCAN": "1 H at 1.83 Å, 6 O at 2.05 to 2.26 Å and 1 Al at 2.56 Å", "Bader_charge_in_r²SCAN_e": 1.67, "against": "the line of Hf_Al(+1) in the same crystal", "shift_eV": {"r²SCAN": -4.22, "HSE06": -4.29, "PBEsol": -3.93}, "agreement_between_methods": "The three methods agree on the sign. They span 0.36 eV, or 9% of their mean size.", "parts_in_r²SCAN_eV": {"initial_state": -3.72, "screening": -0.5}, "alignment_and_images_included_in_r²SCAN_eV": -0.97, "reference_sites_in_r²SCAN": [{"neighbours": "6 O at 1.97 to 2.12 Å", "Bader_charge_e": 2.6}]}, {"line": "Al 2p", "atom": "Al10", "which": "the Al whose bonds the defect changes most, or one of several such, which is on or near a site of its own, 2.1 Å from the nearest part of the defect", "neighbours_in_r²SCAN": "3 O at 1.79 to 1.84 Å", "Bader_charge_in_r²SCAN_e": 2.06, "against": "the line of Al in the perfect crystal", "shift_eV": {"r²SCAN": -2.64, "HSE06": -2.58, "PBEsol": -2.43}, "agreement_between_methods": "The three methods agree on the sign. They span 0.21 eV, or 8% of their mean size.", "parts_in_r²SCAN_eV": {"initial_state": -2.04, "screening": -0.6}, "alignment_and_images_included_in_r²SCAN_eV": -0.53, "reference_sites_in_r²SCAN": [{"neighbours": "6 O at 1.86 to 1.97 Å", "Bader_charge_e": 2.51}]}, {"line": "O 1s", "atom": "O9", "which": "the O whose bonds the defect changes most, or one of several such, which is on or near a site of its own, 2.1 Å from the nearest part of the defect", "neighbours_in_r²SCAN": "2 Al at 1.75 to 1.79 Å and 1 Hf at 2.10 Å", "Bader_charge_in_r²SCAN_e": -1.58, "against": "the line of O in the perfect crystal", "shift_eV": {"r²SCAN": -2.01, "HSE06": -1.99, "PBEsol": -1.92}, "agreement_between_methods": "The three methods agree on the sign. They span 0.09 eV, or 5% of their mean size.", "parts_in_r²SCAN_eV": {"initial_state": -1.73, "screening": -0.28}, "alignment_and_images_included_in_r²SCAN_eV": -0.52, "reference_sites_in_r²SCAN": [{"neighbours": "4 Al at 1.86 to 1.97 Å", "Bader_charge_e": -1.67}]}], "structure_in_r²SCAN": {"shape": "One O lies between the sites, with 3 Al at 1.78 to 2.02 Å, 1 Hf at 2.05 Å, 1 H at 2.07 Å and 2 O at 2.21 to 2.33 Å. One Hf lies 0.42 Å from a 6-fold site of Al, with 1 H at 1.83 Å, 6 O at 2.05 to 2.26 Å and 1 Al at 2.56 Å. One H lies between the sites, with 1 Al at 1.64 Å and 1 Hf at 1.83 Å. A 4-fold site of O is empty, 1.21 Å from the O, 1.61 Å from the Hf and 1.06 Å from the H.", "largest_force_eV_per_Å": 0.02, "triplet_above_the_closed_shell_at_this_structure_and_k_point_eV": 1.86, "nearest_and_most_shifted_atoms": {"columns": "atom, x, y and z (Å from the defect's middle), Bader charge (e), and initial-state shift (eV; Al 2p, Hf 4f and O 1s) from its own site in the perfect crystal, or for one of the defect's own atoms from its reference", "rows": ["O1 -0.874 0.684 0.440 -1.58 -1.99", "Hf2 1.085 0.099 0.530 +1.67 -3.72", "H3 0.005 -0.903 -0.559 -0.66 –", "Al4 -1.193 -1.307 0.493 +2.48 -0.93", "Al5 -1.095 1.483 -1.138 +2.48 -0.63", "Al6 -1.107 1.350 2.222 +2.51 -0.53", "O7 -0.436 -2.909 -0.397 -1.68 -0.98", "O8 2.182 -1.353 -0.451 -1.56 -1.32", "O9 2.188 1.667 -0.337 -1.58 -1.73", "Al10 1.167 0.173 -2.025 +2.06 -2.04", "O11 0.181 -1.381 1.843 -1.62 -1.05", "O12 0.622 1.793 1.836 -1.61 -1.31", "O13 -2.164 -0.147 2.031 -1.66 -1.50", "Al14 1.223 -2.643 -1.244 +2.51 -0.55", "O15 0.532 -1.424 -2.673 -1.69 -0.52", "O16 2.988 -0.015 1.748 -1.62 -1.08", "O17 -0.390 2.818 3.970 -1.66 -1.18"]}, "references": {"Hf_Al(+1)": "One Hf lies on a 6-fold site of Al, with 6 O at 1.97 to 2.12 Å."}, "primitive_cell_Å": ["-4.7596 0.0000 0.0000", "2.3798 -4.1219 0.0000", "-2.3798 1.3740 4.3321"], "supercell_matrix": [[-2, -3, -1], [0, 2, -1], [3, 0, -1]], "nearest_image_Å": 12.7}, "run_times": ["r²SCAN relaxation in VASP, with core levels and a triplet's single point, 2 runs (190 to 191 atoms): 558 to 796 s each on 16 vCPUs (AMD EPYC).", "r²SCAN relaxation of the perfect cell in VASP, with core levels and Bader charges (190 atoms): 284 s on 16 vCPUs (AMD EPYC).", "r²SCAN single point in VASP, and its Bader charges in critic2, 3 runs (190 to 191 atoms): 226 to 267 s each on 16 vCPUs (AMD EPYC, Intel Xeon).", "r²SCAN single points without a core hole and with each, in VASP, from a semilocal warm-up, 4 runs (190 to 191 atoms): 305 to 940 s each on 16 vCPUs (AMD EPYC, Intel Xeon).", "HSE06 single point without a core hole, in VASP, from a semilocal warm-up, 3 runs (190 to 191 atoms): 979 to 1,500 s each on 16 vCPUs (AMD EPYC, Intel Xeon).", "HSE06 single point with a core hole, in VASP, from a semilocal warm-up, 6 runs (190 to 191 atoms): 929 to 1,509 s each on 16 vCPUs (AMD EPYC, Intel Xeon).", "PBEsol single points without a core hole and with each, in VASP, from a semilocal warm-up, 4 runs (190 to 191 atoms): 177 to 401 s each on 16 vCPUs (AMD EPYC).", "PBEsol single point without a core hole, in VASP, from a semilocal warm-up (190 atoms): 63 s on 16 vCPUs (Intel Xeon)."]}